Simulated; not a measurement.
{"formula": "ScCu8Ga3", "space_group": "P3m1", "property": "optical response and colour of a metal", "method": {"name": "r²SCAN", "program": "dft", "known_error": "In our tests on 21 metals, its reflectance near 633 nm missed the measured one by 4 percentage points in the median, but by 19 to 28 in copper, TiN and AuAl₂, and in an earlier test by 38 in VN."}, "notes": ["The spectrum is that of independent particles, without local fields or spin–orbit coupling. The free electrons' damping isn't calculated, but taken as 0.1 eV. The transitions between bands are smeared by 0.1 eV, and their lifetimes, which would smooth peaks and dips, are left out.", "A reflectance is a flat surface's at normal incidence, and the colour is that of its mirror reflection in daylight. They and ε are means over polarisations. The film is free-standing and has that mean ε, and the sunlight is AM1.5G. The sphere is far smaller than the wavelength, and a value for a range is a mean over photon energy.", "r²SCAN puts the filled d bands of Cu too high, so any transitions from them begin too low, in a true metal by some tenths of an eV.", "The lowest plasmon is taken as the first energy at which ε₁ rises through zero with an ε₂ under 2, or under 5 if that zero is sharp. The strongest peak of energy loss can lie far higher. Over 8 eV ε₁ often grazes zero, so the plasmon can be many eV wide, and another zero could have counted. Its energy hasn't been tested against measurement."], "values": {"unscreened_plasma_energy_of_free_electrons_eV": 3.93, "least_unscreened_plasma_energy_over_polarisations_eV": 3.76, "polarisation_of_plasmon_and_onset": "along c", "lowest_plasmon_eV": 14.06, "interband_onset_eV": null, "reflectance_percent": {"450 nm": 65, "550 nm": 74, "633 nm": 73, "650 nm": 73}, "permittivity_at_633_nm": {"ε1": -18, "ε2": 24}, "interband_ε2": {"0.5 eV": 118, "0.75 eV": 97, "1 eV": 83, "1.25 eV": 62, "1.5 eV": 43, "2 eV": 23, "3 eV": 9.8, "5 eV": 7.3}, "plasmonic_quality_−ε1/ε2_at_633_nm": 0.72, "colour_CIELAB": {"L*": 88, "a*": -3, "b*": 6, "C*": 6}, "sunlight_absorbed_by_an_opaque_piece_percent": 28, "daylight_through_a_10_nm_film_percent": 18, "width_of_hyperbolic_range_eV": 0.0, "absorption_of_a_small_sphere_in_water_um2_per_um3": {"400 to 700 nm": 15, "700 to 1350 nm": 2.4}, "mean_interband_ε2_from_800_to_2500_nm": 80}, "structure": {"cell": {"a": 4.866, "c": 7.813}, "sites": [["Sc", "1a", 0, 0, 0], ["Cu", "1b", "1/3", "2/3", 0.0715], ["Cu", "1b", "1/3", "2/3", 0.569], ["Cu", "3d", 0.1632, 0.8368, 0.3232], ["Cu", "3d", 0.503, 0.497, 0.814], ["Ga", "1a", 0, 0, 0.6241], ["Ga", "1c", "2/3", "1/3", 0.1307], ["Ga", "1c", "2/3", "1/3", 0.5085]], "relaxed_in": "r²SCAN", "starting_structure": "a calculated one from the Alexandria database"}, "ground_state": {"method": "r²SCAN", "program": "dft", "energy_above_hull_meV_per_atom": 104, "magnetic_order": "none"}, "notes_on_the_results": {"notes": ["The free electrons' plasma energy is 3.93 eV (3.8 across c and 4.2 along c). The plasmon is given for light polarised along c, where the crystal conducts best. That polarisation's ε₁ first rises through zero at 0.35 eV, but with an ε₂ of 116 that is too damped to count as a plasmon. The lowest zero that is sharp, or has little loss, is the plasmon at 14.06 eV.", "Up to 8 eV, the mean ε₂ of the transitions between bands has a local peak of 123 at 0.6 eV. For light polarised along c, the ε₂ of the transitions between bands is already over 1 at 0.3 eV, the lowest energy that is looked at, so no onset is given. A clear window, in which it stays under 1 just above the plasmon, is looked for only where the plasmon lies under 5 eV.", "At 633 nm, depending on the polarisation, it reflects 70% across c and 78% along c, a contrast of 7 points by the unrounded values.", "The absorption of a small sphere of it in water has no strong, clear peak between 0.5 and 5 eV, but rises to 72 μm² per μm³ by 5 eV. The sphere's plasmon needs ε₁ near −3.5 and a small ε₂.", "From 0.64 eV to 0.80 eV, ε₁ is negative for one polarisation and positive for another. But to count as hyperbolic it has to be larger in size than ε₂ in both, and no such range is 0.05 eV wide. Within that stretch it comes nearest at 0.66 eV, where ε is 3.8 + 107i across c and −6.3 + 138i along c."]}, "run_times": {"this_property": ["r²SCAN single point with independent-particle optics (12 atoms, 450 k-points, 158 bands, k·p interpolation between the k-points): 3.2 min on 4 vCPUs (Intel Xeon)."]}}